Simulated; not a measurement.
{"step": "CH3N(CH3)CH2CH2N* → CH3N(CH2)CH2CH2N* + H*", "face": "Ni₂Al₃(10-11)", "about": "Part of a network of reactions for the thermal atomic layer deposition of Ni2Al3 on itself. The slab was cut from the crystal at rev-vdW-DF2's lattice (a = 4.023, c = 4.895 Å), and is 8.5 Å thick, with its lowest 56% of atoms held and Al outermost. In rev-vdW-DF2 it had the lowest surface energy of 27 endings of 9 low-index faces that aren't polar, each in its smallest cell, at chemical potentials midway between those of the film's equilibria with its two neighbouring solids. In rev-vdW-DF2's tests of this slab with Cl, CO and an adatom, a finer k-mesh than the energies' moved an energy of adsorption by up to 0.01 eV (0.9%), a wider cell (where the site was the same) by 0.01 eV (0.9%), and more held layers by 0.04 eV (2.9%), where the percentages are of those energies' mean size.", "method": "Plane-wave PAW DFT in our DFT code. rev-vdW-DF2 made the structures and vibrations, from starts that learned potentials proposed, and r²SCAN+rVV10, optB88-vdW and RPBE are single points on those structures. optB88-vdW is close kin to rev-vdW-DF2, so their agreement shows little, and RPBE has no dispersion, so it binds large fragments too weakly. A star marks what is adsorbed. Each fragment is alone in its cell on a clean face, where a film that grows is crowded and rough. Energies are electronic, with no zero-point energy unless they say so. The slab is Al60Ni30, with its lowest 50 atoms held, in a cell of 1.21 nm² by 25 Å, with a dipole correction. Its k-mesh is 2×2 shifted for structures and 3×3 for energies, which are extrapolated from a Gaussian smearing of 0.2 eV. Each energy had a search for lower electronic states. rev-vdW-DF2's also tested for a magnet, and the other methods have spin only where it found one. Wavenumbers are with the slab held still, so by the reduced mass the stretch of a bond to one of its atoms is too low, by up to about half where that atom is much the lighter. Reactants and products are each at their lowest found, and apart, from runs that aren't among those timed here. Atoms count as bonded within 1.22 times the sum of their covalent radii plus 0.1 Å, and hollows of different stacking aren't told apart.", "search": "The learned potential PET-MAD began 18 scans and 40 guesses with the bonds half made, and refined the lowest, which it also tried at 24 other places. Another learned potential climbed from 32 copies of the lowest tops. DFT tried 2 of the lowest paths, and a lower one may exist. Moves between sites and conformers are taken to be faster than the step. One calculator jumped between all these structures, which is the likely cause of any warning on its trajectory's energy.", "known_errors": ["Against 15 barriers of small molecules on Ru, Rh, Ir and NiAl, derived from measurements (three are those of functionals that match molecular beams, one of them RPBE), the mean absolute error was 0.41 eV (46% of the mean size) in rev-vdW-DF2, 0.50 (55%) in r²SCAN+rVV10, 0.35 (39%) in optB88-vdW and 0.16 (18%) in RPBE. On average rev-vdW-DF2 put the 7 from the gas 0.56 eV (77%) too low, the 5 splittings on the surface 0.29 eV (31%) too low and the 3 recombinations 0.28 eV (22%) too high. In rev-vdW-DF2, 29 differences between them of over 0.2 eV (0.87 on average) were 58% off, and 86% had the right sign. So rev-vdW-DF2 missed our pass mark (0.2 eV and 25%, with differences under 50% off and 85% right in sign). RPBE met it. Trends between faces are barely tested. No measured case had a halogen, a precursor or a large ligand, or was on Mo or a silicide.", "A random 162 steps were searched again on PET-MAD alone, about three times as hard and from another seed. In rev-vdW-DF2 its top was over 0.1 eV lower (about 14% of a typical barrier) in 24, and that much higher in 11. Only 10 of the lower ones were converged saddles that lead to the products, and those were at most 0.5 eV lower.", "As a test of the program alone, VASP made r²SCAN+rVV10 single points on the same structures for 1099 steps of smaller fragments without spin. Its barriers differed from our DFT code's by a mean 0.004 eV (0.6% of their mean size), and by at most 0.03."], "outcome": "The top is a saddle that was converged on DFT's forces, with a negative curvature along its mode. DFT relaxations from its two sides gave the structures before and after it. Those could stop at 0.05 eV/Å, so either may be a shelf and no true minimum.", "top_above_the_reactants_eV": {"rev-vdW-DF2": 1.38, "r²SCAN+rVV10": 1.38, "optB88-vdW": 1.45, "RPBE": 1.51, "range": "0.13 eV, 9% of their mean size (0.07 eV without RPBE)"}, "reaction_energy_eV": {"rev-vdW-DF2": -0.57, "r²SCAN+rVV10": -0.67, "optB88-vdW": -0.62, "RPBE": -0.48, "range": "0.19 eV, 32% of their mean size (0.10 eV without RPBE)", "signs": "agree"}, "rates": {"about": "By transition-state theory, at kT/h over the highest in free energy of the top and the two sides, with no tunnelling, diffusion or count of equivalent paths. Where two fragments meet, a constant is per site, and is to be multiplied by both coverages. The adsorbate's atoms vibrate harmonically on a rigid slab, with imaginary modes and those under 50 cm⁻¹ raised to that, which understates the entropy of what is loosely bound.", "°C": [200, 300, 400], "forward": {"rev-vdW-DF2_zero_point_change_to_the_top_eV": -0.23, "rev-vdW-DF2_prefactor_over_the_top_at_300_°C_per_s": "4.0e+12", "log10_rate_constant_per_s": {"rev-vdW-DF2": [0.3, 2.5, 4.1], "r²SCAN+rVV10": [0.3, 2.5, 4.1], "optB88-vdW": [-0.4, 1.9, 3.6], "RPBE": [-1.1, 1.4, 3.1], "range": [1.4, 1.1, 1.0], "range_without_RPBE": [0.7, 0.6, 0.5]}}, "backward": {"rev-vdW-DF2_zero_point_change_to_the_top_eV": -0.05, "rev-vdW-DF2_prefactor_over_the_top_at_300_°C_per_s": "6.7e+12", "log10_rate_constant_per_s": {"rev-vdW-DF2": [-7.4, -3.9, -1.4], "r²SCAN+rVV10": [-8.5, -4.7, -2.1], "optB88-vdW": [-8.7, -4.9, -2.2], "RPBE": [-7.8, -4.2, -1.6], "range": [1.3, 1.0, 0.8], "range_without_RPBE": [1.3, 1.0, 0.8]}}}, "in_rev-vdW-DF2": {"apart": {"CH3N(CH3)CH2CH2N*": "N to 1 Al; N to 3 Al", "CH3N(CH2)CH2CH2N*": "C to 1 Al; N to 1 Al; N to 4 Al", "H*": "H to 1 Al"}, "along_the_path": {"before": {"eV_against_the_top_on_the_structures_mesh": -1.38, "parting_C6–H9_Å": 1.1, "bonded": "N to 1 Al; N to 4 Al"}, "top": {"eV_against_the_top_on_the_structures_mesh": 0.0, "parting_C6–H9_Å": 1.55, "bonded": "N to 1 Al; C to 1 Al; H to 1 Al; N to 4 Al"}, "after": {"eV_against_the_top_on_the_structures_mesh": -1.56, "parting_C6–H9_Å": 3.04, "bonded": "N to 1 Al; C to 1 Al; H to 1 Al; N to 4 Al"}}, "at_the_top": {"bonds_to_the_slab_Å": {"N5–Al(s)": [2.13], "C6–Al(s)": [2.34], "H9–Al(s)": [1.84], "N16–Al(s)": [2.02, 2.11, 2.13, 2.17]}, "own_bonds_Å": {"C1–N5": 1.49, "N5–C6": 1.49, "N5–C10": 1.5, "C10–C13": 1.53, "C13–N16": 1.49}, "bader_charge_e": -2.66, "bader_charges_e": {"C1": 0.27, "N5": -1.1, "C6": -0.07, "C10": 0.27, "C13": 0.3, "N16": -1.99}, "work_function_eV": {"clean": 3.87, "with_it": 2.97}, "largest_move_of_a_slab_atom_Å": 0.29, "wavenumbers_cm-1": "1385i 104 122 152 197 219 259 267 287 318 355 432 448 495 584 619 731 801 863 901 955 990 1017 1045 1049 1117 1138 1205 1226 1243 1266 1315 1342 1389 1399 1422 1432 1437 1446 2884 2885 2901 2907 2917 2956 2965 2977 3021", "structure_Å": "C1 0.00 0.00 2.86; H2 -0.12 0.22 3.93; H3 0.37 -1.03 2.72; H4 0.74 0.70 2.43; N5 -1.30 0.18 2.16; C6 -1.69 1.62 2.20; H7 -1.36 2.09 3.14; H8 -2.79 1.70 2.15; H9 -0.58 2.39 1.43; C10 -2.34 -0.68 2.81; H11 -2.26 -0.59 3.91; H12 -3.32 -0.28 2.51; C13 -2.24 -2.13 2.35; H14 -3.10 -2.67 2.79; H15 -1.33 -2.61 2.74; N16 -2.26 -2.20 0.86; Al(s) -1.21 -0.45 0.13; Al(s) -1.76 2.49 0.03; Al(s) -3.84 -1.18 -0.09; Al(s) -0.57 -3.13 -0.05; Al(s) -3.17 -3.77 -0.03"}}, "run_times": ["a search for a fragment's poses with the learned potential PET-MAD (106 atoms): 865 s on 16 vCPUs (Intel Xeon).", "a search for a step's saddles with the learned potential PET-MAD (106 atoms): 1,439 s on 16 vCPUs (AMD EPYC).", "rev-vdW-DF2 search for a saddle and its ends in our DFT code, with the learned potential PET-MAD choosing the steps (106 atoms): 766 s on 16 vCPUs (AMD EPYC).", "rev-vdW-DF2 relaxation of a slab in our DFT code (90 atoms): 31 s on 16 vCPUs (AMD EPYC).", "rev-vdW-DF2 single point on a slab in our DFT code, with a search for lower electronic states, 3 runs (90 to 106 atoms): 43 to 650 s each on 16 vCPUs (Intel Xeon).", "r²SCAN+rVV10 single point on a slab in our DFT code, with a search for lower electronic states, 2 runs (90 to 106 atoms): 135 to 443 s each on 16 vCPUs (AMD EPYC, Intel Xeon).", "optB88-vdW single point on a slab in our DFT code, with a search for lower electronic states, 2 runs (90 to 106 atoms): 32 to 73 s each on 16 vCPUs (AMD EPYC, Intel Xeon).", "RPBE single point on a slab in our DFT code, with a search for lower electronic states, 2 runs (90 to 106 atoms): 42 to 82 s each on 16 vCPUs (AMD EPYC, Intel Xeon).", "searches for saddles and their ends with a learned potential, and not DFT (106 atoms): 29 s on one shared H100.", "rev-vdW-DF2 force constants of an adsorbate by finite differences in our DFT code, 3 runs (106 atoms): 377 to 523 s each on 16 vCPUs (AMD EPYC)."]}